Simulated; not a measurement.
{"formula": "K2NiAs2", "space_group": "Cmcm", "property": "Seebeck coefficient against doping and temperature", "of": {"carriers": "electrons"}, "method": {"name": "Boltzmann equation at a constant relaxation time, on HSE06's bands with spin–orbit coupling, as our own script fitted them to its levels and r²SCAN's", "program": "The DFT code and BoltzTraP2 26.3.1", "known_error": "In our tests on 16 doped crystals with gaps under 1 eV in r²SCAN, it missed 66 measured coefficients by 20 μV/K in the median, and nine in ten by under 70."}, "notes": ["BoltzTraP2 interpolated the bands from 618 k-points that symmetry leaves distinct, and misses further points near the edges by about 1 meV.", "Each mass is that of one parabolic band with as many electrons and the same conductivity or Seebeck coefficient.", "While one sign of carrier conducts, the coefficient depends on how the relaxation time changes with energy, and not on its length. The second set of values has scattering in proportion to the density of states, which in doped crystals missed measurements by more, nearly always falling short, and sometimes had the wrong sign.", "Doping only moves the Fermi level in the static crystal's bands, which is crude at 10²¹ per cm³. Phonon drag and polarons are left out, and whether the crystal can be so doped or so heated isn't calculated."], "caution": "Some of these results are doubtful; see the notes after them.", "structure": {"cell": {"a": 6.54, "b": 13.788, "c": 5.689}, "sites": [["K", "4c", 0, 0.2073, 0.25], ["K", "4c", 0, 0.5914, 0.25], ["Ni", "4a", 0, 0, 0], ["As", "8g", 0.185, 0.8978, 0.25]], "relaxed_in": "r²SCAN+rVV10", "starting_structure": "a measured one from the Crystallography Open Database"}, "values": {"net_doping_per_cm3": [1e+18, 1e+19, 1e+20, 1e+21], "seebeck_coefficient_microvolt_per_K": {"300 K": [-504, -306, -117, -51], "600 K": [-584, -386, -196, -86], "900 K": [-648, -452, -261, -115]}, "seebeck_coefficient_with_scattering_by_density_of_states_microvolt_per_K": {"300 K": [-492, -297, -115, 54], "600 K": [-551, -352, -152, 27], "900 K": [-587, -389, -190, -13]}, "seebeck_coefficient_by_axis_microvolt_per_K": {"a": {"300 K": [-504, -306, -117, -52], "600 K": [-584, -387, -197, -88], "900 K": [-651, -454, -263, -117]}, "b": {"300 K": [-457, -262, -104, -74], "600 K": [-624, -430, -269, -144], "900 K": [-749, -555, -368, -206]}, "c": {"300 K": [-505, -308, -118, -36], "600 K": [-576, -378, -184, -61], "900 K": [-623, -432, -239, -87]}}, "conductivity_over_relaxation_time_1e18_per_ohm_m_s": {"300 K": [0.092, 0.92, 9.3, 54], "600 K": [0.086, 0.86, 8.3, 51], "900 K": [0.071, 0.7, 6.7, 47]}, "conductivity_over_relaxation_time_by_axis_1e18_per_ohm_m_s": {"a": {"300 K": [0.24, 2.4, 24, 140], "600 K": [0.22, 2.2, 21, 130], "900 K": [0.18, 1.8, 18, 120]}, "b": {"300 K": [0.0012, 0.012, 0.082, 1.4], "600 K": [0.001, 0.01, 0.1, 1.4], "900 K": [0.0012, 0.012, 0.12, 1.5]}, "c": {"300 K": [0.037, 0.38, 3.8, 17], "600 K": [0.035, 0.34, 3.3, 16], "900 K": [0.027, 0.26, 2.5, 14]}}, "undoped_seebeck_coefficient_microvolt_per_K": {"900 K": -652}, "undoped_seebeck_coefficient_with_scattering_by_density_of_states_microvolt_per_K": {"900 K": -784}, "undoped_seebeck_coefficient_by_axis_microvolt_per_K": {"a": {"900 K": -889}, "b": {"900 K": -446}, "c": {"900 K": 114}}, "undoped_conductivity_over_relaxation_time_1e18_per_ohm_m_s": {"900 K": 0.0048}, "undoped_conductivity_over_relaxation_time_by_axis_1e18_per_ohm_m_s": {"a": {"900 K": 0.011}, "b": {"900 K": 9.5e-05}, "c": {"900 K": 0.0034}}, "undoped_carriers_of_each_sign_per_cm3": {"900 K": 6e+16}, "fermi_level_above_the_conduction_band_bottom_eV": {"300 K": [-0.09, -0.03, 0.06, 0.25], "600 K": [-0.23, -0.11, 0.03, 0.24], "900 K": [-0.41, -0.23, -0.04, 0.21]}, "conductivity_mass_in_electron_masses": {"300 K": [0.31, 0.31, 0.3, 0.53], "600 K": [0.33, 0.33, 0.34, 0.55], "900 K": [0.4, 0.4, 0.42, 0.6]}, "seebeck_mass_in_electron_masses": {"300 K": [1.1, 1.1, 0.94, 1.7], "600 K": [1.0, 1.0, 1.0, 1.5], "900 K": [1.1, 1.1, 1.1, 1.4]}, "highest_power_factor_over_relaxation_time_1e10_W_per_m_K2_s": {"300 K": 14, "600 K": 37, "900 K": 64}, "doping_at_that_power_factor_per_cm3": {"300 K": 1e+21, "600 K": 9e+20, "900 K": 7e+20}, "seebeck_coefficient_at_that_power_factor_microvolt_per_K": {"300 K": -51, "600 K": -90, "900 K": -137}, "with_a_coefficient_of_at_least_100_microvolt_per_K": {"highest_power_factor_over_relaxation_time_1e10_W_per_m_K2_s": {"300 K": 14, "600 K": 37}, "doping_at_that_power_factor_per_cm3": {"300 K": 6e+19, "600 K": 6e+20}, "seebeck_coefficient_at_that_power_factor_microvolt_per_K": {"300 K": -159, "600 K": -100}}, "gap_of_these_bands_eV": 1.41}, "ground_state": {"method": "r²SCAN+rVV10", "program": "dft", "energy_above_hull_meV_per_atom": 0, "magnetic_order": "none"}, "notes_on_the_results": {"notes": ["The bands are r²SCAN's, corrected by a fit to HSE06's own levels at 50 k-points. Near the edges the fit misses a point that is left out of it by about 11 meV, on average.", "The bands have a gap of 1.41 eV, against a gap of 0.35 eV in r²SCAN with spin–orbit coupling.", "Within 0.3 eV of their bottom, the conduction bands have minima at the zone-boundary point k = (0.5, 0.5, 0) (one valley) and at a point near k = (0.5, 0.07, 0.17) (4 valleys, 0.22 eV higher). Here k is in the reciprocal axes of the conventional cell. Valleys with a barrier of under 15 meV between them count as one.", "The undoped values hang on the gap, and the coefficient above all on the assumption that electrons and holes have the same relaxation time. At 900 K they hold only for a perfect crystal, since a real one's defects can outnumber so few carriers. At 300 and 600 K the gap is too wide for the sums to give them.", "The values without an axis are for grains of all orientations side by side. It can conduct under 5% as well along b as it does at best, so the coefficient there is of little use, and a few carriers of the other sign can set it.", "The highest power factor is sought among the dopings of 10¹⁷ to 10²¹ per cm³ that give the coefficient the carriers' own sign, and leave the Fermi level within 0.5 eV of the gap. At 300 and 600 K its coefficient is under 100 μV/K in size, so the carriers' own conduction of heat would leave a poor thermoelectric.", "The remaining notes are on the crystal's structure and ground state.", "In r²SCAN+rVV10, a gap as narrow as this crystal's is often half the real one, or less."]}, "run_times": {"this_property": ["r²SCAN single point, 2 runs (10 atoms): 5 s (32 k-points) and 11 s (160 k-points) on 4 vCPUs (AMD EPYC).", "r²SCAN single point with band energies (10 atoms, 96 k-points, bands at 95 k-points): 9 s on 16 vCPUs (AMD EPYC).", "r²SCAN single point with band energies (10 atoms, 96 k-points, bands at 12 k-points): 9 s on 4 vCPUs (AMD EPYC).", "r²SCAN+SOC single point with band energies, 13 runs (10 atoms, 96 k-points): from 10 s (bands at 22 k-points) to 56 s (bands at 86 k-points) on 16 vCPUs, summing to 6.6 min.", "Gaussian-process model of a hybrid's correction to the bands, 4 runs: 3 to 4 s each on 4 vCPUs (AMD EPYC), summing to 14 s.", "HSE06+SOC single point with band energies, 4 runs (10 atoms, 3×3×3 k-mesh, light settings): from 71 s (bands at 12 k-points) to 2.7 min (bands at 9 k-points) on 16 vCPUs, summing to 6.9 min.", "BoltzTraP2, band interpolation and Boltzmann transport (10 atoms, 10 bands, 618 irreducible k-points): 19 s on 4 vCPUs (AMD EPYC).", "BoltzTraP2, band interpolation and search for valleys (10 atoms, 10 bands, 618 irreducible k-points): 16 s on 4 vCPUs (AMD EPYC).", "Together these used 3.7 vCPU-hours."]}}